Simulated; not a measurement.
{"property": "core-level binding energies and their shifts (XPS)", "surface": "β-Si₃N₄(0001) with 6.0 NH₂ and 6.0 NH per nm²", "species": "MgCp2 (bis(cyclopentadienyl)magnesium), adsorbed whole. Its Mg is bonded to 1 N of the surface. Within the adsorbate 2 Mg–C bonds opened.", "structure_from": "r²SCAN+rVV10 in our DFT code relaxed it, after a search with a learned potential. It's the lowest structure found in which the adsorbate stays whole, and its reactions, which may lead lower, weren't searched for. In that functional it lies at -0.73 eV from the clean slab and the free adsorbate.", "series": ["Core levels after adsorption of the compounds MCp2 on β-Si₃N₄(0001) with 6.0 NH₂ and 6.0 NH per nm², changing the central atom M", "Core levels after adsorption of MgCp2 on NHx-ended nitrides, changing the nitride", "Core levels after adsorption of MgCp2 on the metals, nitrides and oxides that meet in selective deposition, changing the surface", "Core levels after adsorption of MgCp2 on β-Si₃N₄(0001), changing how the surface is ended"], "slab": "The slab was cut from the bulk crystal, with five atomic planes. Its lowest layers are held at the bulk's places, and their cut bonds are capped with H. Its top was annealed with the learned potential PET-MAD-S 1.6, and r²SCAN+rVV10 then chose among several forms. Here its cell has 45 Si, 69 N, 55 H, Mg and 10 C in all, on 1.50 nm², which makes 0.67 of the added species per nm². The crystal's own narrow channels run straight through the slab, to its held back.", "definition": "A binding energy is the energy that takes one electron out of that atom's core shell, with the other electrons relaxed and the nuclei held, as in the main line of an X-ray photoelectron spectrum (XPS). It counts from the clean face's vacuum level, with the substrate's own lines held where they are on the clean face, as spectra are aligned in practice. A measured spectrum counts from the sample's Fermi level, and so lies several eV lower, so it's the distances between the lines here, the substrate's included, that compare with one. A shift is this line less the other, so that a positive one is a higher binding energy. Its initial-state part is the change in the depth of the shell's Kohn–Sham level without a hole, and its final-state part is the rest, which is negative where the hole is better screened. Satellites, multiplets and vibrations are left out.", "method": "Plane-wave PAW DFT in VASP 6.6.1, in r²SCAN, HSE06 and PBEsol, all on that one structure, with a cutoff of 450 eV, real-space projectors, Gaussian smearing of 0.05 eV, the Γ point, and the Coulomb kernel cut off across the vacuum. The PAW files are Si_GW, N_GW, H, Mg_GW and C. Each energy is the difference of two self-consistent total energies, with and without the hole (ΔSCF). The hole is spherical and has no spin, and the rest of the core is frozen. The runs have no spin. The electron leaves the slab. Our own classical correction turns the thin slab, with a hole in every cell, into a thick solid with one hole. It treats the hole as a charge in a layered dielectric (after Komsa and Pasquarello, Phys. Rev. Lett. 110, 095505, 2013), whose permittivity is the slab's own answer to a field in r²SCAN. With a hole the bands' fillings are held, with few or no empty bands, so VASP's warnings of too few bands and of their order are expected. The energy is minimised until a step gains under 3 meV, or for at most 16 steps (twice, if those still gain over 30), in PBEsol from the ground state's orbitals, and then in each other functional from the last one's. That aims at the state which grows out of the ground state, though where the hole pulls an empty level down, electrons can drift into it. Charges are Bader's, from critic2, and count the hole's own. They're only a rough guide to a shift, since a hole makes its atom's basin swell, and the border between two atoms of one element moves easily. So a species' gain of Bader electrons overstates what the hole draws from the slab, most of all where its atom is bonded to the surface. A bond here is a distance within about 0.4 Å of the sum of two covalent radii.", "scale": "The calculation gives only differences, so each functional is made to match one measured line of each element, which no shift depends on: Mg 2p3/2 at 49.5 eV from the Fermi level in magnesium (as given by the X-Ray Data Booklet), with HSE06 made to match r²SCAN on MgCp2 gas instead; C 1s at 290.84 eV in CH4 gas (as given by Wang and Chong, 2025); N 1s at 405.52 eV in NH3 gas (as given by Jana and Herbert, 2023); Si 2p3/2 at 107.1 eV in SiH4 gas (our estimate from the 107.3 eV that Ozaki et al., 2016 give for Si 2p, which we take for the doublet's centre). ", "known_errors": "Our lab check was on OH, water and small molecules on oxides, half of them on TiO₂. r²SCAN missed 14 measured shifts between two lines of one element in one sample by 0.30 eV on average, or 11% of their mean size (HSE06 by 0.31 eV and PBEsol by 0.29 eV), and by 1.1 at most, and had the right sign in 14 of the 14 of 0.2 eV or more. It missed 4 distances between lines of unlike elements by 0.34 eV on average, or 0.16% (HSE06 by 0.26 eV and PBEsol by 0.53 eV), and by 0.5 at most. That met our own marks. It had no case like this one, with such a species on this sort of substrate, so these values' errors may be larger. The scale of Mg is set in a metallic crystal, and carries over to other materials less well. On such scales r²SCAN's binding energies of gases were off from measurements by -0.1 to +0.1 eV for Sn, -1.2 to -0.3 eV for Ti, -1.1 to -0.3 eV for Cr, +0.3 to +0.4 eV for Fe and +0.2 to +0.9 eV for Co (at most 0.3%), and no other element was tested. A distance between such a line and another element's has that error too, and shifts between like compounds should be surer. On the molecules by which we chose the PAW files, r²SCAN's shifts differed on average from those of all-electron PySCF, whose whole core relaxes, by 0.29 eV for Mg (12%; 4 molecules; 0.07 eV in the final-state part alone), 0.05 eV for C (1%; 10 molecules; 0.03 eV in the final-state part alone), 0.04 eV for N (1%; 8 molecules; 0.02 eV in the final-state part alone) and 0.18 eV for Si (7%; 6 molecules; 0.11 eV in the final-state part alone). In tests on a few insulators and semiconductors, a line moved by 0.03 eV on average and 0.16 at most with the holes twice as far apart, at the same coverage (21 holes, in PBEsol); by 0.03 eV on average and 0.10 at most with a thicker slab (9 holes, in PBEsol); by 0.01 eV on average and 0.08 at most with a finer k-mesh (15 holes, in PBEsol); by 0.03 eV on average and 0.13 at most with a cutoff of 600 eV and exact projectors (9 holes, in r²SCAN). Between our thin slabs of one compound, the distance of the substrate's own lines from each other varies by up to about 0.4 eV (0.7 in SrTiO₃). No shift of a surface species from a free molecule was checked against measurements, and such a one also has the error of the face's vacuum level. The lines are for this coverage, and include the field of the species in the other cells. In three PBEsol tests outside metals, a quarter of the coverage moved a line by 0.14 to 0.37 eV, or 14 to 27% of the species' change to the vacuum level. A line also depends on its structure: bonds 0.02 Å shorter moved one molecule's Hf 4f by 0.22 eV.", "doubts_on_the_structure": ["It counts as whole, but has 3 Mg–C bonds stretched by over 18%, and so has gone part of the way to a reaction."], "substrate": {"about": "Its own lines are of a hole on one atom near the clean slab's middle, which is only 4 Å under its outermost atoms, moved by their initial-state shifts to the mean of that element's atoms there.", "binding_energy_eV": {"Si 2p3/2": {"r²SCAN": 104.67, "HSE06": 104.68, "PBEsol": 104.55}, "N 1s": {"r²SCAN": 400.42, "HSE06": 400.44, "PBEsol": 400.55}}, "standard_deviation_of_those_atoms'_levels_in_r²SCAN_eV": {"Si": 0.05, "N": 0.1}, "electronic_permittivity_in_the_slab's_middle_in_r²SCAN": 4.1, "change_of_the_vacuum_level_from_the_clean_face's_in_r²SCAN_eV": 0.95}, "lines": [{"line": "Mg 2p3/2", "atom": "Mg1", "which_is": "Mg in MgCp2, bonded to 7 C, and to N of the surface", "atoms_like_it_with_itself": 1, "bond_lengths_ang": {"C": "2.32 to 2.50", "surface N": [2.17]}, "height_over_the_clean_face's_outermost_heavy_atom_ang": 2.2, "binding_energy_eV": {"r²SCAN": 54.72, "HSE06": 54.75, "PBEsol": 54.51}, "shifts": [{"from": "free MgCp2's Mg bonded to 10 C", "eV": {"r²SCAN": -1.94, "HSE06": -1.91, "PBEsol": -1.99}, "initial-state_part_in_r²SCAN_eV": -0.89, "final-state_part_in_r²SCAN_eV": -1.05}], "in_r²SCAN": {"bader_charge_without_and_with_the_hole_e": [1.65, 2.0], "species'_gain_of_bader_electrons_with_the_hole": 0.16, "correction_for_the_hole's_images_already_included_eV": 2.48}}, {"line": "C 1s", "atom": "C2", "which_is": "C in MgCp2, bonded to H, 2 C and Mg", "atoms_like_it_with_itself": 7, "bond_lengths_ang": {"H": [1.08], "C": [1.4, 1.42], "Mg": [2.48]}, "height_over_the_clean_face's_outermost_heavy_atom_ang": 4.1, "binding_energy_eV": {"r²SCAN": 288.0, "HSE06": 288.02, "PBEsol": 288.09}, "shifts": [{"from": "free MgCp2's C bonded to H, 2 C and Mg", "eV": {"r²SCAN": -1.97, "HSE06": -1.99, "PBEsol": -1.99}, "initial-state_part_in_r²SCAN_eV": -1.09, "final-state_part_in_r²SCAN_eV": -0.88}], "in_r²SCAN": {"bader_charge_without_and_with_the_hole_e": [-0.11, -1.26], "species'_gain_of_bader_electrons_with_the_hole": 0.08, "range_of_the_like_atoms'_initial-state_shifts_from_this_one_eV": [-0.21, 0.13], "correction_for_the_hole's_images_already_included_eV": 2.6}}, {"line": "C 1s", "atom": "C3", "which_is": "C in MgCp2, bonded to H and 2 C", "atoms_like_it_with_itself": 3, "bond_lengths_ang": {"H": [1.08], "C": [1.41, 1.41]}, "height_over_the_clean_face's_outermost_heavy_atom_ang": 2.5, "binding_energy_eV": {"r²SCAN": 287.55, "HSE06": 287.56, "PBEsol": 287.64}, "shifts": [{"from": "free MgCp2's C bonded to H, 2 C and Mg", "eV": {"r²SCAN": -2.42, "HSE06": -2.45, "PBEsol": -2.45}, "initial-state_part_in_r²SCAN_eV": -1.35, "final-state_part_in_r²SCAN_eV": -1.07}], "in_r²SCAN": {"bader_charge_without_and_with_the_hole_e": [-0.08, -1.26], "species'_gain_of_bader_electrons_with_the_hole": 0.09, "range_of_the_like_atoms'_initial-state_shifts_from_this_one_eV": [-0.19, 0.07], "correction_for_the_hole's_images_already_included_eV": 2.48}}, {"line": "N 1s", "atom": "N4", "which_is": "surface N bonded to 2 H and Si, and to Mg of the species", "atoms_like_it_with_itself": 1, "bond_lengths_ang": {"H": [1.03, 1.03], "Si": [1.78], "species Mg": [2.17]}, "hydrogen_bonds": ["donated to N, 2.17 Å from the H"], "height_over_the_clean_face's_outermost_heavy_atom_ang": 0.1, "binding_energy_eV": {"r²SCAN": 402.47, "HSE06": 402.48, "PBEsol": 402.43}, "shifts": [{"from": "the substrate's own line", "eV": {"r²SCAN": 2.05, "HSE06": 2.05, "PBEsol": 1.88}, "initial-state_part_in_r²SCAN_eV": 1.42, "final-state_part_in_r²SCAN_eV": 0.63}], "in_r²SCAN": {"bader_charge_without_and_with_the_hole_e": [-1.72, -1.51], "correction_for_the_hole's_images_already_included_eV": 2.24}}], "agreement_of_the_functionals": {"shifts_whose_sign_they_agree_on": 4, "shifts_whose_sign_they_disagree_on": 0, "their_mean_span": "0.07 eV, or 3% of the shifts' mean size"}, "clean_face's_top_atoms'_binding_energies_in_r²SCAN_eV": ["N bonded to 2 H and Si, 0.0 Å deep: 402.16", "N bonded to H and 2 Si, 1.5 Å deep: 400.95", "N bonded to 3 Si, 1.2 Å deep: 400.59", "N bonded to 3 Si, 2.9 Å deep: 400.64"], "structure": {"about": "In Å, with z along the outward normal. The atoms with lines are numbered, and the rest of the species and the slab's nearest atoms follow.", "cell_ang": [[13.158, 0.0, 0.0], [-6.579, 11.395, 0.0], [0.0, 0.0, 24.0]], "atoms": ["Mg1 0.00 0.00 0.00", "C2 0.90 -1.28 1.93", "C3 0.90 2.79 0.26", "N4 0.19 0.60 -2.08", "C -1.36 2.65 -0.04", "C -0.18 3.25 -0.52", "C 0.39 1.92 1.24", "C -1.02 1.82 1.04", "H -2.36 2.80 -0.42", "H -0.10 3.92 -1.36", "H 1.94 3.07 0.14", "H 0.94 1.51 2.08", "H -1.72 1.34 1.72", "C -0.50 -1.37 2.04", "C -0.98 -2.01 0.87", "C 0.13 -2.33 0.04", "C 1.30 -1.85 0.70", "H 1.56 -0.82 2.65", "H -1.10 -1.00 2.85", "H -2.01 -2.29 0.70", "H 0.09 -2.89 -0.87", "H 2.32 -1.95 0.36", "H -0.17 1.54 -1.89", "H 1.19 0.78 -2.25", "Si -0.43 -0.08 -3.60", "H -2.77 4.08 -1.96", "H -2.21 -2.16 -1.37", "H -0.16 5.36 -3.01", "H 1.75 -2.07 -2.02", "H 2.86 -3.15 -1.39", "H -0.17 -2.28 -3.02", "H 2.87 4.58 -1.36", "H -1.64 2.72 -2.87", "N -2.29 4.93 -2.21", "H -3.68 0.80 -1.34", "H -2.15 5.50 -1.38", "H 1.75 5.60 -2.05", "N 2.41 -2.81 -2.23", "H 1.77 2.84 -2.99", "N -2.25 -2.70 -2.22", "N 0.24 -1.64 -3.69", "N 2.41 4.84 -2.21", "N -2.13 -0.27 -3.44", "N 2.09 2.15 -3.68", "N 0.09 0.73 -5.05", "H -2.57 -3.65 -2.06"]}, "run_times": ["the ground state of a slab in VASP, in PBEsol and then r²SCAN and then HSE06, with its answer to a field (180 atoms): 1,609 s on 16 vCPUs (AMD EPYC).", "a core hole of a slab in VASP, in PBEsol and then r²SCAN and then HSE06, 4 runs (180 atoms): 893 to 1,603 s each on 16 vCPUs (AMD EPYC, Intel Xeon)."]}